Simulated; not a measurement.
{"series": "β-hydride elimination, as the crystal changes (reaction: C₂H₅* → H* + C₂H₄(g); face: (111)A-2×2; cover of the other sites: none; site: two bonded surface atoms; other atom's group: nothing)", "what_changes": "the crystal", "about": "These values are gathered from the members' own records, and the series may have further members that aren't given here. A pair of members is compared in the methods that have both. The methods disagree on it if two put it in opposite orders, each by more than any stated margin, and it's otherwise too close to tell if one is within that margin. Signs are counted likewise. A percentage is null where the mean size is within the margin. Agreement between methods doesn't show that they're right.", "quantities": [{"quantity": "the barrier from the lowest earlier minimum on the surface to the saddle, in eV", "methods_and_checks": ["Plane-wave PAW DFT on slabs in the DFT code, with no zero-point terms. A learned potential proposed the structures, r²SCAN+rVV10 converged them, and any other method is a single point on those. Too few measurements were found to check this sort of step. Against 2 barriers to ethylene's leaving from ethyl groups on Si(001), with and without Ge, with zero-point terms added and the lowest of our mechanisms for each, r²SCAN+rVV10 was off by 0.06 eV on average (3% of their mean size), and too high in 1. On the same structures the error was 0.17 eV (9%) in HSE06-D3(BJ), 0.16 eV (8%) in rev-vdW-DF2, 0.59 eV (31%) in RPBE. Both references rest on desorption peaks with an assumed prefactor, and are uncertain by about 15%. RPBE has no dispersion term, so can put a state that dispersion binds, as it does a large adsorbed molecule, far too high. The methods' agreement is therefore also counted without it."], "members": [{"member": "GaAs, at two bonded surface atoms (Ga–C₂H₅ and bare As)", "r²SCAN+rVV10": 1.74, "HSE06-D3(BJ)": 1.88, "rev-vdW-DF2": 1.64, "RPBE": 1.74}, {"member": "InP, at two bonded surface atoms (In–C₂H₅ and bare P)", "note": "The program warned of one of its states in rev-vdW-DF2.", "r²SCAN+rVV10": 1.18, "HSE06-D3(BJ)": 1.11, "rev-vdW-DF2": 1.24, "RPBE": 1.37}], "agreement": {"margin": 0.03, "all methods but RPBE": {"on_each_member's_sign": {"agree": 2, "disagree": 0}, "on_each_pair's_order": {"agree": 1, "disagree": 0}}, "all methods": {"on_each_member's_sign": {"agree": 2, "disagree": 0}, "on_each_pair's_order": {"agree": 1, "disagree": 0}}, "HSE06-D3(BJ) against r²SCAN+rVV10": {"on_each_member's_sign": {"agree": 2, "disagree": 0}, "on_each_pair's_order": {"agree": 1, "disagree": 0}, "mean_difference": 0.035, "mean_absolute_difference_as_percent_of_the_mean_size": 7.2, "mean_absolute_difference_in_changes_between_members_as_percent_of_their_mean_size": 37.5}, "rev-vdW-DF2 against r²SCAN+rVV10": {"on_each_member's_sign": {"agree": 2, "disagree": 0}, "on_each_pair's_order": {"agree": 1, "disagree": 0}, "mean_difference": -0.02, "mean_absolute_difference_as_percent_of_the_mean_size": 5.5, "mean_absolute_difference_in_changes_between_members_as_percent_of_their_mean_size": 28.6}, "RPBE against r²SCAN+rVV10": {"on_each_member's_sign": {"agree": 2, "disagree": 0}, "on_each_pair's_order": {"agree": 1, "disagree": 0}, "mean_difference": 0.095, "mean_absolute_difference_as_percent_of_the_mean_size": 6.5, "mean_absolute_difference_in_changes_between_members_as_percent_of_their_mean_size": 33.9}}}, {"quantity": "the largest rise on the whole way from the reactants to the products, any desorption included, in eV", "methods_and_checks": ["Plane-wave PAW DFT on slabs in the DFT code, with no zero-point terms. A learned potential proposed the structures, r²SCAN+rVV10 converged them, and any other method is a single point on those. Too few measurements were found to check this sort of step. Against 2 barriers to ethylene's leaving from ethyl groups on Si(001), with and without Ge, with zero-point terms added and the lowest of our mechanisms for each, r²SCAN+rVV10 was off by 0.06 eV on average (3% of their mean size), and too high in 1. On the same structures the error was 0.17 eV (9%) in HSE06-D3(BJ), 0.16 eV (8%) in rev-vdW-DF2, 0.59 eV (31%) in RPBE. Both references rest on desorption peaks with an assumed prefactor, and are uncertain by about 15%. RPBE has no dispersion term, so can put a state that dispersion binds, as it does a large adsorbed molecule, far too high. The methods' agreement is therefore also counted without it."], "members": [{"member": "GaAs, at two bonded surface atoms (Ga–C₂H₅ and bare As)", "r²SCAN+rVV10": 1.74, "HSE06-D3(BJ)": 1.88, "rev-vdW-DF2": 1.64, "RPBE": 1.74}, {"member": "InP, at two bonded surface atoms (In–C₂H₅ and bare P)", "note": "The program warned of one of its states in rev-vdW-DF2.", "r²SCAN+rVV10": 1.18, "HSE06-D3(BJ)": 1.11, "rev-vdW-DF2": 1.24, "RPBE": 1.37}], "agreement": {"margin": 0.03, "all methods but RPBE": {"on_each_member's_sign": {"agree": 2, "disagree": 0}, "on_each_pair's_order": {"agree": 1, "disagree": 0}}, "all methods": {"on_each_member's_sign": {"agree": 2, "disagree": 0}, "on_each_pair's_order": {"agree": 1, "disagree": 0}}, "HSE06-D3(BJ) against r²SCAN+rVV10": {"on_each_member's_sign": {"agree": 2, "disagree": 0}, "on_each_pair's_order": {"agree": 1, "disagree": 0}, "mean_difference": 0.035, "mean_absolute_difference_as_percent_of_the_mean_size": 7.2, "mean_absolute_difference_in_changes_between_members_as_percent_of_their_mean_size": 37.5}, "rev-vdW-DF2 against r²SCAN+rVV10": {"on_each_member's_sign": {"agree": 2, "disagree": 0}, "on_each_pair's_order": {"agree": 1, "disagree": 0}, "mean_difference": -0.02, "mean_absolute_difference_as_percent_of_the_mean_size": 5.5, "mean_absolute_difference_in_changes_between_members_as_percent_of_their_mean_size": 28.6}, "RPBE against r²SCAN+rVV10": {"on_each_member's_sign": {"agree": 2, "disagree": 0}, "on_each_pair's_order": {"agree": 1, "disagree": 0}, "mean_difference": 0.095, "mean_absolute_difference_as_percent_of_the_mean_size": 6.5, "mean_absolute_difference_in_changes_between_members_as_percent_of_their_mean_size": 33.9}}}, {"quantity": "the reaction energy, in eV", "methods_and_checks": ["Plane-wave PAW DFT on slabs in the DFT code, with no zero-point terms. A learned potential proposed the structures, r²SCAN+rVV10 converged them, and any other method is a single point on those. Too few measurements were found to check this sort of step. Against 2 barriers to ethylene's leaving from ethyl groups on Si(001), with and without Ge, with zero-point terms added and the lowest of our mechanisms for each, r²SCAN+rVV10 was off by 0.06 eV on average (3% of their mean size), and too high in 1. On the same structures the error was 0.17 eV (9%) in HSE06-D3(BJ), 0.16 eV (8%) in rev-vdW-DF2, 0.59 eV (31%) in RPBE. Both references rest on desorption peaks with an assumed prefactor, and are uncertain by about 15%. RPBE has no dispersion term, so can put a state that dispersion binds, as it does a large adsorbed molecule, far too high. The methods' agreement is therefore also counted without it."], "members": [{"member": "GaAs, at two bonded surface atoms (Ga–C₂H₅ and bare As)", "r²SCAN+rVV10": 1.52, "HSE06-D3(BJ)": 1.62, "rev-vdW-DF2": 1.38, "RPBE": 1.02}, {"member": "InP, at two bonded surface atoms (In–C₂H₅ and bare P)", "note": "The program warned of one of its states in rev-vdW-DF2.", "r²SCAN+rVV10": 0.95, "HSE06-D3(BJ)": 0.87, "rev-vdW-DF2": 0.88, "RPBE": 0.57}], "agreement": {"margin": 0.03, "all methods but RPBE": {"on_each_member's_sign": {"agree": 2, "disagree": 0}, "on_each_pair's_order": {"agree": 1, "disagree": 0}}, "all methods": {"on_each_member's_sign": {"agree": 2, "disagree": 0}, "on_each_pair's_order": {"agree": 1, "disagree": 0}}, "HSE06-D3(BJ) against r²SCAN+rVV10": {"on_each_member's_sign": {"agree": 2, "disagree": 0}, "on_each_pair's_order": {"agree": 1, "disagree": 0}, "mean_difference": 0.01, "mean_absolute_difference_as_percent_of_the_mean_size": 7.3, "mean_absolute_difference_in_changes_between_members_as_percent_of_their_mean_size": 31.6}, "rev-vdW-DF2 against r²SCAN+rVV10": {"on_each_member's_sign": {"agree": 2, "disagree": 0}, "on_each_pair's_order": {"agree": 1, "disagree": 0}, "mean_difference": -0.105, "mean_absolute_difference_as_percent_of_the_mean_size": 8.5, "mean_absolute_difference_in_changes_between_members_as_percent_of_their_mean_size": 12.3}, "RPBE against r²SCAN+rVV10": {"on_each_member's_sign": {"agree": 2, "disagree": 0}, "on_each_pair's_order": {"agree": 1, "disagree": 0}, "mean_difference": -0.44, "mean_absolute_difference_as_percent_of_the_mean_size": 35.6, "mean_absolute_difference_in_changes_between_members_as_percent_of_their_mean_size": 21.1}}}]}